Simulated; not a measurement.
{"formula": "Sc2TaN3", "space_group": "Pnma", "property": "plasma frequency and Fermi velocity", "method": {"name": "r²SCAN", "program": "The DFT code and BoltzTraP2 26.3.1", "known_error": "In our tests on 28 metals, its plasma frequencies missed the measured ones by 13% in the median and were mostly too high, most of all in the magnets Fe and FeSn, at 1.7 and 2.6 times the measured."}, "notes": ["BoltzTraP2 interpolated the bands from 2398 irreducible k-points. The sums over the Fermi surface are at 300 K, without spin–orbit coupling. The plasma frequency is Drude's, unscreened. All electrons are taken to have one mean free path λ, which isn't calculated. Correlations that make electrons heavier are left out."], "structure": {"cell": {"a": 6.268, "b": 4.432, "c": 9.415}, "sites": [["Sc", "4c", 0.1226, 0.25, 0.2473], ["Sc", "4c", 0.1259, 0.25, 0.917], ["Ta", "4c", 0.1257, 0.25, 0.5874], ["N", "4c", 0.3673, 0.25, 0.4199], ["N", "4c", 0.3748, 0.25, 0.75], ["N", "4c", 0.3789, 0.25, 0.0822]], "relaxed_in": "r²SCAN", "starting_structure": "a calculated one from the Alexandria database"}, "values": {"plasma_frequency_eV": 5.79, "rms_fermi_velocity_1e5_m_per_s": 7.8, "resistivity_times_mean_free_path_1e-16_ohm_m2": 11.9, "lowest_plasma_frequency_eV": 4.45, "highest_plasma_frequency_eV": 6.75, "resistivity_times_mean_free_path_along_best_axis_1e-16_ohm_m2": 9.14, "resistivity_times_mean_free_path_along_worst_axis_1e-16_ohm_m2": 19.8}, "ground_state": {"method": "r²SCAN", "program": "dft", "energy_above_hull_meV_per_atom": 85, "magnetic_order": "none"}, "notes_on_the_results": {"notes": ["The plasma frequency is 6.75 eV along b, 5.93 along a and 4.45 along c, with a root mean square of 5.79. On their own k-mesh, these sums have 0.23 states per eV and atom at the Fermi level.", "The resistivity times λ is 9.14 × 10⁻¹⁶ Ω m² along b, 10.8 along a and 19.8 along c, with a harmonic mean of 11.9."]}, "run_times": {"this_property": ["r²SCAN single point with band energies, 11 runs (24 atoms, 180 k-points): from 15 s (bands at 64 k-points) to 80 s (bands at 928 k-points) on 16 vCPUs (AMD EPYC), summing to 7.6 min.", "BoltzTraP2, band interpolation and Boltzmann transport, 5 runs (24 atoms, 10 bands): from 9 s (352 irreducible k-points) to 31 s (2,398 irreducible k-points) on 4 vCPUs (AMD EPYC), summing to 75 s.", "Together these used 2.1 vCPU-hours."]}}